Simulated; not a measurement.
{"material": "amorphous Si₇₁Mg₂₉ oxide", "nominal_atomic_percent": {"Mg": 10.7, "O": 63.1, "Si": 26.2}, "how_its_cells_were_made": "The learned potential PET-MAD-S 1.6 cooled 6 melts of about 99 atoms (starting temperature 4000 to 4400 K) at 87 to 98 K/ps, with its pressure corrected to DFT's, to 45% of their starting temperature, and then to 300 K in a few ps. VASP, in r²SCAN+rVV10 without spin, then relaxed each glass's atoms and volume at 0 K. Springs kept the hot anions from pairing. So fast a quench leaves more disorder than a real glass has, and the composition may really crystallise or unmix.", "cell": "Number 2 of 6. One cell's values scatter about the glass's.", "atoms_in_the_cell": {"Mg": 10, "O": 62, "Si": 26}, "structure": {"method": "A learned potential's quench, last relaxed in r²SCAN+rVV10 by our DFT code.", "cubic_cell_side_angstrom": 10.842, "positions_angstrom": {"Mg": [[2.72, 5.74, 3.59], [4.48, 0.87, 7.5], [5.42, 4.97, 4.09], [8.18, 4.49, 1.23], [6.77, 9.55, 7.87], [8.55, 6.4, 3.5], [8.06, 0.57, 1.37], [6.5, 3.35, 6.12], [7.08, 2.49, 10.26], [9.13, 8.84, 5.19]], "O": [[9.52, 8.06, 3.42], [1.32, 5.72, 1.99], [8.46, 7.84, 1.06], [1.92, 3.35, 6.27], [7.33, 2.7, 1.46], [1.49, 9.88, 4.01], [8.62, 9.27, 7.23], [5.43, 4.77, 0.63], [6.61, 3.41, 4.11], [6.26, 5.3, 5.85], [2.28, 7.4, 4.23], [6.99, 5.64, 2.47], [0.32, 9.78, 7.19], [5.8, 5.63, 9.15], [4.43, 5.98, 2.72], [9.37, 10.19, 1.74], [1.6, 6.15, 8.2], [8.12, 5.96, 8.23], [9.7, 1.38, 8.04], [5.83, 7.42, 0.92], [5.86, 0.09, 9.05], [6.85, 9.95, 4.7], [4.63, 2.68, 6.52], [1.39, 1.61, 4.4], [9.32, 10.73, 4.7], [5.45, 3.02, 9.48], [6.67, 9.88, 0.53], [7.78, 1.55, 5.94], [2.64, 0.41, 7.64], [0.26, 6.13, 10.51], [8.16, 7.04, 5.33], [2.54, 8.91, 6.35], [5.63, 7.74, 5.02], [2.5, 7.45, 0.24], [3.83, 7.26, 8.8], [0.76, 0.79, 2.0], [8.27, 4.09, 10.1], [8.25, 3.44, 7.46], [9.9, 10.03, 9.47], [0.29, 1.46, 10.32], [10.31, 4.81, 8.46], [9.59, 5.05, 2.48], [5.32, 10.07, 6.64], [3.72, 5.11, 7.12], [10.27, 7.59, 8.47], [2.62, 2.22, 0.79], [10.23, 2.73, 5.77], [3.67, 4.35, 4.64], [4.04, 9.55, 4.34], [4.85, 0.82, 0.56], [8.47, 1.18, 10.38], [3.41, 4.82, 9.69], [2.0, 9.09, 9.01], [3.19, 0.58, 2.71], [4.24, 9.3, 10.42], [0.3, 3.3, 1.38], [0.8, 4.12, 3.94], [7.1, 8.04, 9.62], [7.24, 1.06, 3.26], [6.38, 7.54, 7.35], [0.25, 8.16, 1.35], [4.89, 2.48, 2.44]], "Si": [[2.58, 8.85, 4.72], [1.68, 0.46, 3.31], [6.8, 6.73, 8.67], [9.82, 0.81, 9.6], [7.08, 8.29, 0.4], [9.67, 8.67, 1.94], [0.17, 6.22, 8.89], [3.12, 8.3, 9.83], [1.0, 1.92, 0.87], [0.25, 4.51, 2.44], [6.68, 6.84, 5.88], [9.98, 9.15, 8.1], [8.74, 4.53, 8.63], [5.35, 10.45, 10.48], [5.61, 6.01, 1.67], [7.85, 0.4, 4.66], [6.47, 2.47, 2.84], [4.98, 4.46, 9.94], [0.88, 2.94, 5.12], [3.85, 1.54, 1.62], [3.15, 5.83, 8.42], [3.5, 3.81, 6.15], [5.38, 9.36, 5.2], [1.09, 6.91, 0.83], [1.94, 9.85, 7.53], [9.11, 2.16, 6.78]]}}, "density": {"method": "The volume that VASP's r²SCAN+rVV10 gave after the learned potential's quench.", "known_error": "It was 4% from the measured density (root mean square) in 45 oxide glasses and dense films.", "g_per_cm3": 2.56}, "thermal_conductivity": {"method": "Calculated by the harmonic theory of Allen and Feldman, in r²SCAN+rVV10 without spin, by our plane-wave PAW DFT code. That relaxed the cell's atoms again at its volume, to 0.003 eV/Å, and found its force constants by perturbation theory, at 500 eV and Γ. They were interpolated to 4×4×4 wavevectors, with the long-ranged forces of the Born charges. A mode's diffusivity sums its couplings to the others by the heat flux, and we gave that sum's delta function a Gaussian's standard deviation of 1.5 meV, which is four spacings of the lower half of the modes. The modes have Bose–Einstein statistics, and the structure is frozen at every temperature. Anharmonicity, the long free paths of sound waves, any electrons' heat and a film's interfaces are left out.", "known_error": "It usually reads low, and it failed its check on films. For about 55 bulk oxide glasses at room temperature, it gave a median 0.8 of the measured value, and 0.65 to 1.1 for eight in ten. About a quarter of those were measured as diffusivities, which we multiplied by our own heat capacities. For 19 oxide and nitride films the median was 0.8 too, but that range was 0.5 to 1.6, and it predicted the changes between one laboratory's films no better than assuming none. In–Zn and In–Ga–Zn oxides read 0.45 to 0.75, and no oxide of Hf or Zr could be checked. Other temperatures are nearly unchecked, and the cold values can be much lower still, as Si₃N₄'s was at 100 K.", "at_300_k_w_per_m_k": 1.01, "along_x_y_and_z_at_300_k_w_per_m_k": [0.999, 1.0, 1.03], "by_temperature_w_per_m_k": {"100 K": 0.486, "150 K": 0.691, "200 K": 0.834, "250 K": 0.936, "300 K": 1.01, "400 K": 1.11, "500 K": 1.17, "600 K": 1.22}}, "dielectric_response": {"method": "Perturbation theory in r²SCAN+rVV10 by our DFT code, on a shifted 2×2×2 mesh, with the ions' part from the harmonic modes at Γ. One soft mode can dominate that part in a cell.", "known_error": "These weren't themselves checked against measurements. In 356 oxide cells both constants were a median 2% above those of a method in VASP, whose static constant erred by about 25% against measured oxides. That one was 1.6 to 1.8 times too high for five of nine films with much La or Zr, and only 0.4 to 0.6 of the four highest measured constants, those of Nb₂O₅, SrTa₂O₆, LaLuO₃ and a bismuth borate.", "electronic_dielectric_constant": 2.39, "static_dielectric_constant": 5.49, "mean_born_charges_e": {"Mg": 2.02, "O": -1.66, "Si": 3.19}}, "run_times": ["r²SCAN+rVV10 relaxation, perturbation theory with a field and Allen–Feldman sums in our DFT code (98 atoms): 431 s on 16 vCPUs (AMD EPYC)."]}